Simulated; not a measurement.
{"formula": "Sc2TaRu3", "space_group": "Cmmm", "property": "optical response and colour of a metal", "method": {"name": "r²SCAN", "program": "dft", "known_error": "In our tests on 21 metals, its reflectance near 633 nm missed the measured one by 4 percentage points in the median, but by 19 to 28 in copper, TiN and AuAl₂, and in an earlier test by 38 in VN."}, "notes": ["The spectrum is that of independent particles, without local fields or spin–orbit coupling. The free electrons' damping isn't calculated, but taken as 0.1 eV. The transitions between bands are smeared by 0.1 eV, and their lifetimes, which would smooth peaks and dips, are left out.", "A reflectance is a flat surface's at normal incidence, and the colour is that of its mirror reflection in daylight. They and ε are means over polarisations. The film is free-standing and has that mean ε, and the sunlight is AM1.5G. The sphere is far smaller than the wavelength, and a value for a range is a mean over photon energy. The dip is the lowest clear local minimum from 390 to 750 nm, and its place is only rough.", "The lowest plasmon is taken as the first energy at which ε₁ rises through zero with an ε₂ under 2, or under 5 if that zero is sharp. The strongest peak of energy loss can lie far higher. Over 8 eV ε₁ often grazes zero, so the plasmon can be many eV wide, and another zero could have counted. Its energy hasn't been tested against measurement."], "caution": "The crystal's structure or ground state is in some doubt; see the notes after the results.", "values": {"unscreened_plasma_energy_of_free_electrons_eV": 5.17, "least_unscreened_plasma_energy_over_polarisations_eV": 4.97, "polarisation_of_plasmon_and_onset": "none, as they are those of the mean ε", "lowest_plasmon_eV": 12.61, "interband_onset_eV": null, "reflectance_percent": {"450 nm": 49, "550 nm": 49, "633 nm": 53, "650 nm": 54}, "permittivity_at_633_nm": {"ε1": 6.5, "ε2": 24}, "dip_in_reflectance": {"wavelength_nm": 480, "reflectance_percent": 49}, "interband_ε2": {"0.5 eV": 25, "0.75 eV": 18, "1 eV": 7.4, "1.25 eV": 10, "1.5 eV": 19, "2 eV": 23, "3 eV": 20, "5 eV": 15}, "colour_CIELAB": {"L*": 76, "a*": 2, "b*": 1, "C*": 2}, "sunlight_absorbed_by_an_opaque_piece_percent": 47, "daylight_through_a_10_nm_film_percent": 21, "width_of_hyperbolic_range_eV": 0.0, "absorption_of_a_small_sphere_in_water_um2_per_um3": {"400 to 700 nm": 9.8, "700 to 1350 nm": 5.6}, "mean_interband_ε2_from_800_to_2500_nm": 15}, "structure": {"cell": {"a": 4.491, "b": 13.461, "c": 6.379}, "sites": [["Sc", "2a", 0, 0, 0], ["Sc", "2d", 0, 0, 0.5], ["Sc", "4i", 0, 0.3337, 0], ["Ta", "4j", 0, 0.3346, 0.5], ["Ru", "4l", 0, 0.5, 0.2586], ["Ru", "8n", 0, 0.1699, 0.2617]], "relaxed_in": "r²SCAN", "starting_structure": "a guess, made by putting other elements into another crystal's structure, and relaxing or resizing it with learned potentials"}, "ground_state": {"method": "r²SCAN", "program": "dft", "energy_above_hull_meV_per_atom": 0, "magnetic_order": "none"}, "notes_on_the_results": {"notes": ["The free electrons' plasma energy is 5.17 eV (5.4 along a, 5.2 along b and 5.0 along c). The mean ε₁ first rises through zero at 1.08 eV, but with an ε₂ of 9.5 that is too damped to count as a plasmon. The lowest zero that is sharp, or has little loss, is the plasmon at 12.61 eV.", "Up to 8 eV, the mean ε₂ of the transitions between bands has a local peak of 27 at 1.8 eV. It is already over 1 at 0.3 eV, the lowest energy that is looked at, so no onset is given. A clear window, in which it stays under 1 just above the plasmon, is looked for only where the plasmon lies under 5 eV.", "At 633 nm, depending on the polarisation, it reflects 52% along a, 52% along b and 56% along c, a contrast of 4 points.", "Between 0.5 and 5 eV, a small sphere of it in water absorbs with its most prominent peak at 1.04 eV, where its cross-section for each volume is 12 μm² per μm³ and ε is −3.2 + 8.4i for the polarisation that absorbs most. By 5 eV that cross-section has risen further, to 36. The sphere's plasmon needs ε₁ near −3.5 and a small ε₂.", "From 3.82 eV to 3.98 eV, ε₁ is negative for one polarisation and positive for another. But to count as hyperbolic it has to be larger in size than ε₂ in both, and no such range is 0.05 eV wide. Within that stretch it comes nearest at 3.87 eV, where ε is 1.2 + 22i along a, −1.3 + 23i along b and 0.89 + 22i along c.", "The remaining notes are on the crystal's structure and ground state.", "Learned potentials relaxed some other structures of this formula and put them higher, and DFT didn't calculate them, so one may still be lower."]}, "run_times": {"this_property": ["r²SCAN single point with independent-particle optics (12 atoms, 320 k-points, 80-point k-mesh for the optics, 202 bands, k·p interpolation between the k-points): 3.1 min on 4 vCPUs (Intel Xeon)."]}}